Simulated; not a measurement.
{"formula": "KHF2", "space_group": "I4/mcm", "property": "point defect", "of": {"defect": "Sr on K's site"}, "method": {"name": "r²SCAN supercell at one k-point, searched from several starting structures in PBEsol, corrected for its size, and set against HSE06's band edges", "program": "VASP 6.6.1, with our DFT code for the band edges and the permittivity, and pydefect 0.10.1 for the correction"}, "notes": ["Charges from +1 to −1 were calculated, in a supercell of 64 atoms whose images lie 10.4 Å apart. There, at one mean-value k-point, away from Γ, VASP relaxed eleven defect structures with PBEsol, and then, with r²SCAN, the best at each charge that the defect held. A relaxation stops, often at its first step in the second functional, once it is predicted to gain under 4 meV more in the first or 8 meV in the second, and that gain is counted. One that runs out of steps may have up to 50 meV left. The size correction (after Kumagai and Oba) uses a static permittivity of 4.5 to 6.9 by axis.", "The remaining notes are on the crystal's structure and ground state.", "The gap of a halide in r²SCAN is typically 25 to 35% too narrow, by our tests."], "caution": "Some of these results are doubtful; see the notes after them.", "values": {"host_band_gap_eV": 9.4, "stable_charges": [1, 0], "transition_levels": [{"charges": "+1/0", "above_valence_band_eV": 9.18, "below_conduction_band_eV": 0.22, "kind": "shallow donor"}], "formation_energy_with_fermi_level_at_valence_band_top_eV": {"+1": -4.34, "0": 4.84}, "formation_energy_with_fermi_level_in_mid_gap_eV": 0.36, "growth_for_these_energies": {"favours_the_defect": "most", "chemical_potentials_from_elements_at_0_K_eV": {"Sr": -6.43, "K": -2.71}, "in_equilibrium_with": ["H₂ gas at 1000 K and 1 bar", "solid SrF₂ from the Materials Project"]}}, "structure": {"cell": {"a": 5.615, "c": 6.731}, "sites": [["K", "4a", 0, 0, 0.25], ["H", "4d", 0, 0.5, 0], ["F", "8h", 0.1434, 0.6434, 0]], "relaxed_in": "r²SCAN", "starting_structure": "a measured one from the Crystallography Open Database"}, "ground_state": {"method": "r²SCAN", "program": "our DFT code", "energy_above_hull_meV_per_atom": 0, "magnetic_order": "none"}, "notes_on_the_results": {"notes": ["Aligned by the mean electrostatic potential, HSE06's valence-band top lies 1.09 eV below r²SCAN's, and its conduction-band bottom 0.31 eV above r²SCAN's, whose gap is 7.99 eV with the supercell's settings. Unless it is said below, a deep level stays put while those edges move, so its depth changes by that edge's shift.", "The level (+1/0) is shallow: no deeper state of its electron was found by a search that began in PBEsol, and a hydrogen-like model with a calculated band mass of 0.57 free-electron masses binds it by roughly 0.22 eV.", "At a charge of +1, it has 8 F at 2.51 to 2.55 Å and 8 H at 3.18 to 3.22 Å, where K had 8 F at 2.74 Å and 8 H at 3.27 Å.", "At a charge of −1 the extra electrons spread widely from each of the search's usual starting structures that settled in PBEsol, whose conduction band lies too low. So four distorted starting structures were relaxed again at a k-point where that band lies 0.76 eV higher. The lowest structure that kept those electrons localised was relaxed in r²SCAN at the usual k-point, but gave no such state there. A DX centre isn't ruled out.", "F₂ and H₂ are taken as no richer than at 1000 K and 1 bar, and all else is at 0 K. With the Fermi level less than 4.34 eV above the valence-band top its energy is below zero, so it would form until it had pushed the Fermi level back.", "Only the nearest neighbours are listed, so longer bonds may be left out. HSE06 often makes so wide a gap too narrow, by a few tenths of an eV or, in the widest, by over 2 eV, so levels may lie further from one edge or both than is given, and one just inside the true gap may be missed. The edges' error also passes into the formation energies of charged states, and of those with a shallow or localised carrier."], "on_the_method": {"known_error": "Twenty donors' levels were 0.15 eV from measured ones on average, but the seven deeper than 0.1 eV were 0.4 off and the worst 1.4; formation energies were 0.5 eV off for Schottky and Frenkel pairs, nearly all in halides, and a like calculation of neutral oxygen vacancies was 0.8 eV off."}}, "run_times": {"this_property": ["Our DFT code, r²SCAN single point (8 atoms, 5×5×5 k-mesh): 5 s on 4 vCPUs (AMD EPYC).", "Our DFT code, HSE06 single point with band energies, 2 runs (8 atoms, 75 k-points): 11 s (bands at 1 k-point) and 13 s (bands at 2 k-points) on 16 vCPUs (AMD EPYC).", "Our DFT code, r²SCAN single point with band energies (8 atoms, 6×6×6 k-mesh, bands at 4 k-points): 6 s on 4 vCPUs (AMD EPYC).", "Our DFT code, r²SCAN DFPT Γ-point phonons, permittivity and Born charges with their ground state (8 atoms, 5×5×5 k-mesh, further k-points of its own for the field's response): 14 s on 16 vCPUs (AMD EPYC).", "pydefect, finite-size charge corrections, 12 runs: 2 to 3 s each on 4 vCPUs (AMD EPYC), summing to 33 s.", "Its runs, timed or not, include those on the perfect crystal, and any on an element, but not those behind its hull of competing phases."]}}